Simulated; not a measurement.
{"formula": "Nd3Te4", "space_group": "I-43d", "property": "relaxed structure and ground state", "method": {"name": "AM05", "program": "VASP 6.6.1", "in_general": "The crystal is relaxed with density functional theory in VASP, a plane-wave PAW code, using AM05, a GGA functional, with spin. DFT starts from a learned potential's guess (PET-MAD or PET-OMat) where that lies near the starting structure, and from the starting structure too where the guess goes far. A few collinear magnetic orders are tried wherever a moment survives, and the relaxation keeps the starting symmetry unless such an order lowers it. All this is at 0 K, for perfectly ordered crystals, without zero-point energy, spin–orbit coupling, a Hubbard U or long-range dispersion forces. VASP gives the energies, forces and stresses, and our own optimiser moves the atoms and the cell, with the stress corrected for the finite cutoff.", "caveats": ["Holding 4f in the core can leave false steps in formation energy against La and Lu, which keep it in the valence. We haven't measured them in AM05. A frozen 4f shell overstates the lanthanides' contraction. In our r²SCAN tests against measured cells, insulators' volumes were typically 2% too large with Pr or Nd and 1 to 2% too small with Dy to Tm, against 0.5% too large with Y, La or Lu.", "Our PAW files hold the 4f electrons of Nd in the core, as those of a trivalent ion, so its 4f moments and levels are left out unless a method treats that shell by name."]}, "notes": ["Nd is calculated as trivalent, with its 4f electrons held in the core, so their moment and levels are left out.", "Holding 4f in the core can leave false steps in formation energy against La and Lu, which keep it in the valence. We haven't measured them in AM05. A frozen 4f shell overstates the lanthanides' contraction. In our r²SCAN tests against measured cells, insulators' volumes were typically 2% too large with Pr or Nd and 1 to 2% too small with Dy to Tm, against 0.5% too large with Y, La or Lu."], "structure": {"cell": {"a": 9.393}, "sites": [["Nd", "12a", 0.375, 0, 0.25], ["Te", "16c", 0.0759, 0.0759, 0.0759]], "relaxed_in": "AM05", "starting_structure": "a measured one from the Crystallography Open Database", "before_relaxation": {"space_group": "I-43d", "cell": {"a": 9.43}, "sites": [["Nd", "12a", 0.375, 0, 0.25], ["Te", "16c", 0.083, 0.083, 0.083]]}}, "values": {"volume_Å3_per_atom": 29.59, "density_g_per_cm3": 7.56, "formation_energy_eV_per_atom": -1.442, "band_gap_eV": 0.0, "magnetic_order_without_4f_moments": "none"}, "measured": ["Measured at an unlisted temperature: a = 9.430 Å (Inorganic Materials (USSR) 2, 1506, 1966; COD 1539507). The relaxed volume is 1.2% smaller. In the measured cell, the relaxed fractional coordinates put every atom within 0.12 Å of its measured place."], "notes_on_the_results": {"notes": ["Relaxed Nd₃Te₄: space group I-43d, 14 atoms in the primitive cell, 29.59 Å³ per atom, 7.56 g/cm³", "Neighbours: Nd has 8 Te (4 at 3.18 and 4 at 3.33 Å). Te has 6 Nd (3 at 3.18 and 3 at 3.33 Å).", "Formation energy: −1.442 eV per atom, from double hcp Nd (space group P6_3/mmc) and trigonal Te (space group P3_121).", "Magnetism: no moments. No lower state came from starting with parallel spins. Nd's 4f moment is left out, since its 4f electrons are held in the core.", "Band gap (AM05): none, so it is a metal. The density of states at the Fermi level, averaged over about 0.1 eV, is 0.69 per eV per atom."]}, "run_times": {"this_calculation": ["VASP, AM05 single point, 4 runs (14 atoms): from 21 s (4×4×4 k-mesh, light settings) to 70 s (4×4×4 k-mesh, spin-polarised, light settings) on 16 vCPUs (Intel Xeon), summing to 3.0 min.", "The learned potential PET-OMat, finite-difference Hessian to precondition DFT's relaxation (14 atoms): 8 s on 4 vCPUs (Intel Xeon).", "VASP, AM05 relaxation (14 atoms, 4×4×4 k-mesh, 3 steps): 2.3 min on 16 vCPUs (Intel Xeon).", "VASP, AM05 single point with band energies (14 atoms, 5×5×5 k-mesh, bands at 32 k-points): 94 s on 16 vCPUs (Intel Xeon).", "Together these used 1.8 vCPU-hours."]}}